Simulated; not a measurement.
{"subject": "A step of wet etching: the Ge–O bond of Ge(OH)₃–OSiH₃, attacked in water by water, with 2 further water molecules", "context": "The cluster is a free molecule that stands for one site of SiGe's oxide, with no lattice to hold it. The etchant is met in rinses and every aqueous bath. Clusters and etchants are crossed systematically, so this needn't be a workable etch, and one step's rate isn't a film's etch rate.", "cluster_smiles": "[OH][Ge:1]([OH])([OH])[O:2][SiH3]", "etchant_smiles": "[OH2:3]", "numbered_atoms": "1 is the centre, 2 leaves it, and 3 or an atom like it attacks. Protons on N, O, S and halogens are free to move, so the names are of the starting forms.", "total_charge": 0, "method": {"search": "A learned potential (OrbMol-v2), with a correction for the solvent that we fitted to DFT, searched at random for the complexes, intermediates and saddles, with protons passing directly or by way of the other molecules. It kept only paths on which the named etchant breaks the named bond, though a water may bind the centre too, and which leave the cluster's other bonds whole. So an attack by another of the molecules, on another bond or on a capping group may be faster. Most of that search ran on a quicker network that we taught to copy the potential, which then refined the lowest. All structures are closed shells, so no path by way of radicals, or of the solid's own electrons and holes, was searched.", "structures_and_vibrations": "B3LYP-D4 in PySCF, in a C-PCM continuum of water with SMD's radii (but at least 2 Å for metals), then converged the lowest candidates, followed each saddle downhill to both its ends by relaxations in short steps, and gave the vibrations, by differences of its forces. Its basis is def2-SVP on H to F, and def2-TZVP on heavier atoms without the main groups' f functions, with diffuse functions on N, chalcogens and halogens. Every structure, vibration and energy here is from DFT or beyond. ", "energies": "Final energies are single points by PySCF, in the def2-TZVPD basis with density fitting, in SMD's continuum of water at 25 °C, with SMD18's radii for Br and I and at least 2 Å for each metal. Elements past Kr have def2's scalar-relativistic core potentials, and there is no other relativity, no spin–orbit coupling and no counterpoise correction. The second continuum is C-PCM, with 1.2 times the van der Waals radii (1.32 Å for H, and at least 2.4 Å for metals) and no surface tensions. The values in a vacuum are on the same structures. There most ions with two or more negative charges don't bind their last electrons, which only the basis holds in. CCSD(T) is a composite estimate of its basis limit in a vacuum, with ωB97M-V's solvation energy added: Hartree–Fock in quadruple zeta, MP2's correlation extrapolated from triple and quadruple zeta (both by PySCF), and Psi4's DLPNO-CCSD(T) less its local MP2 in triple zeta, with its normal cut-offs, but for a tight one on pairs and looser ones on triples. The bases are jun-cc-pV(n+d)Z for H, B to F and Al to Cl, cc-pwCVnZ for the d block, and aug-cc-pwCVnZ less its highest diffuse shell for the heavier p block, with core potentials from Cu on. The d block's outer cores and the heavier p block's d shells are correlated, and other cores are frozen. On 14 small reactions of ours, the local approximation was 0.014 eV (0.6% of their mean size) from canonical CCSD(T) on average, and at most 0.04 eV (3%), and bound every complex a little too weakly.", "charges_and_bond_orders": "Charges, Wiberg's bond orders (both in intrinsic atomic orbitals) and frontier levels are ωB97M-V's in SMD. Atoms are numbered by their lines in that point's own structure, and angles are in degrees.", "free_energies": "A free energy adds to each method's energy the zero-point and thermal terms of a rigid rotor and harmonic oscillator, with Grimme's free-rotor entropy for soft modes, at 1 mol/L. Each state is the lowest arrangement that was found for it, with no symmetry number or entropy of conformers, so values are for one bond. Changes of conformer and of hydrogen bonds, the moves of protons away from an intermediate's centre or within the reactants' and products' complexes, and a metal's uptake of water are all taken to be fast.", "barriers_and_rates": "The barrier is the largest rise in free energy along the path, from the separate reactants, their complex, or any intermediate that is reached before that rise's top. B3LYP-D4, with estimated thermal terms, judges which minima off the path are so reached. But where such a minimum seemed deep enough to raise the barrier, and its way in lay within about 30 kJ/mol of that top, ωB97M-V at 25 °C settles it for all methods. Every method's barrier is along the path that is lowest by ωB97M-V, which needn't be its own lowest. Rates are Eyring's, with no tunnelling or recrossing. The continuum is that of pure water at 25 °C at every temperature, which is a rough stand-in for a hot or concentrated bath, and its own entropy is counted in the energy. Bringing molecules together costs a gas's entropy here, so a barrier from the separate reactants probably grows too fast with temperature, by roughly 15 kJ/mol in 100 K, and these rates give no reliable activation energy."}, "known_errors": "These calculations missed their check against measurements, in every method. On 31 measured rates of molecules in water, ωB97M-V's barriers are 13 kJ/mol (17%) off on average, which is over a hundredfold in rate. It orders 49 of 53 clearly different pairs of molecules' rates rightly, but its differences are about as far off as the measured ones are large. Against 19 etch rates of Si, Ge and their compounds, each taken as one site's barrier, it's 27 kJ/mol (30%) off, and orders only 16 of 21 clear pairs rightly, so it doesn't predict selectivities. Its 22 activation energies are 30 kJ/mol (51%) too low on average. No molecule tested an oxidation, fluoride's attack on Si, or any bond of Si or Ge but Si–O, and nothing tested HfO₂, ZrO₂, a low-k film or any III–V compound but AlN. In our own tests, three new searches in place of the one, with an earlier and less thorough way of following them up, moved 102 barriers by 4 kJ/mol (6%) on average, 13 of them by over 10, and by at most 26. Converging and vibrating the structures again in a triple-zeta basis on every atom moved 21 smaller cases' barriers by 1.2 kJ/mol (1.4%) on average, and by at most 4. The forces leave out the grid's response. Adding it, on a finer grid, moved 34 structures' free energies by 0.3 kJ/mol on average (0.4% of a typical barrier), and by at most 3.", "separate_reactants": {"about": "The zero of every level is the cluster alone at 1 mol/L, and the etchant together with its waters at 18.4 mol/L, which is pure water's 55.3 shared among such clusters, each in the continuum.", "cluster": {"centre": "Ge2", "centre's_charge": 1.8, "centre's_neighbours": [{"atoms": "Ge2–O5", "group": "O(Si), which leaves", "length_ang": 1.762, "bond_order": 0.74, "charge": -0.98, "hydrogen_bonds_accepted": 0}, {"atoms": "Ge2–O1", "group": "OH", "length_ang": 1.772, "bond_order": 0.78, "charge": -0.86, "hydrogen_bonds_accepted": 0, "angle_from_the_leaving_atom": 102}, {"atoms": "Ge2–O3", "group": "OH", "length_ang": 1.771, "bond_order": 0.78, "charge": -0.87, "hydrogen_bonds_accepted": 0, "angle_from_the_leaving_atom": 113}, {"atoms": "Ge2–O4", "group": "OH", "length_ang": 1.771, "bond_order": 0.78, "charge": -0.87, "hydrogen_bonds_accepted": 0, "angle_from_the_leaving_atom": 112}], "highest_filled_eV": -11.138, "lowest_empty_eV": 0.47, "imaginary_modes_counted_as_real_per_cm": ["2i"]}, "etchant_with_its_waters": {"molecules": "3 H₂O", "highest_filled_eV": -11.383}}, "mechanism": "associative: the centre takes a new group, and the bond breaks afterwards", "lowest_path_found": [{"point": "the reactants' complex", "molecules": "GeSiH₆O₄ + 3 H₂O", "free_energy_at_25_C_kJ_per_mol": {"ωB97M-V": 18.1, "PBE0-D3(BJ)": 12.5, "r²SCAN-D4": 10.4, "LC-ωPBE-D3(BJ)": 21.2, "ωB97M-V in C-PCM": 13.9}, "energy_without_thermal_terms_by_ωB97M-V_kJ_per_mol": -44.6, "centre": "Ge2", "centre's_charge": 1.79, "centre's_neighbours": [{"atoms": "Ge2–O5", "group": "O(Si), which leaves", "length_ang": 1.763, "bond_order": 0.75, "charge": -0.98, "hydrogen_bonds_accepted": 0}, {"atoms": "Ge2–O1", "group": "OH", "length_ang": 1.789, "bond_order": 0.73, "charge": -0.84, "hydrogen_bonds_accepted": 1, "angle_from_the_leaving_atom": 109}, {"atoms": "Ge2–O3", "group": "OH", "length_ang": 1.762, "bond_order": 0.81, "charge": -0.88, "hydrogen_bonds_accepted": 0, "angle_from_the_leaving_atom": 107}, {"atoms": "Ge2–O4", "group": "OH", "length_ang": 1.766, "bond_order": 0.8, "charge": -0.89, "hydrogen_bonds_accepted": 0, "angle_from_the_leaving_atom": 107}]}, {"point": "saddle 1", "what": "Between the two ends of its descents, Ge2–O9 forms.", "unstable_mode_per_cm": "59i", "that_mode_mostly_changes": ["Ge2–O9"], "free_energy_at_25_C_kJ_per_mol": {"ωB97M-V": 26.1, "PBE0-D3(BJ)": 27.2, "r²SCAN-D4": 21.5, "LC-ωPBE-D3(BJ)": 31.9, "ωB97M-V in C-PCM": 19.7}, "energy_without_thermal_terms_by_ωB97M-V_kJ_per_mol": -30.0, "note": "By ωB97M-V, with the thermal terms, it lies under a neighbouring minimum, and so is no barrier from that side.", "centre": "Ge2", "centre's_charge": 1.77, "centre's_neighbours": [{"atoms": "Ge2–O5", "group": "O(Si), which leaves", "length_ang": 1.775, "bond_order": 0.72, "charge": -0.98, "hydrogen_bonds_accepted": 0}, {"atoms": "Ge2–O1", "group": "OH", "length_ang": 1.773, "bond_order": 0.78, "charge": -0.86, "hydrogen_bonds_accepted": 0, "angle_from_the_leaving_atom": 103}, {"atoms": "Ge2–O3", "group": "OH", "length_ang": 1.788, "bond_order": 0.72, "charge": -0.84, "hydrogen_bonds_accepted": 1, "angle_from_the_leaving_atom": 106}, {"atoms": "Ge2–O4", "group": "OH", "length_ang": 1.772, "bond_order": 0.78, "charge": -0.86, "hydrogen_bonds_accepted": 0, "angle_from_the_leaving_atom": 101}, {"atoms": "Ge2–O9", "group": "OH₂", "length_ang": 2.703, "bond_order": 0.1, "charge": -0.78, "hydrogen_bonds_accepted": 0, "angle_from_the_leaving_atom": 176}]}, {"point": "intermediate 1", "what": "an adduct", "molecules": "GeSiH₈O₅ + 2 H₂O", "free_energy_at_25_C_kJ_per_mol": {"ωB97M-V": 28.3, "PBE0-D3(BJ)": 29.6, "r²SCAN-D4": 19.4, "LC-ωPBE-D3(BJ)": 34.5, "ωB97M-V in C-PCM": 26.7}, "energy_without_thermal_terms_by_ωB97M-V_kJ_per_mol": -39.4, "centre": "Ge2", "centre's_charge": 1.74, "centre's_neighbours": [{"atoms": "Ge2–O5", "group": "O(Si), which leaves", "length_ang": 1.833, "bond_order": 0.62, "charge": -1.01, "hydrogen_bonds_accepted": 0}, {"atoms": "Ge2–O1", "group": "OH", "length_ang": 1.805, "bond_order": 0.7, "charge": -0.84, "hydrogen_bonds_accepted": 1, "angle_from_the_leaving_atom": 96}, {"atoms": "Ge2–O3", "group": "OH₂", "length_ang": 2.111, "bond_order": 0.34, "charge": -0.7, "hydrogen_bonds_accepted": 0, "angle_from_the_leaving_atom": 176}, {"atoms": "Ge2–O4", "group": "OH", "length_ang": 1.793, "bond_order": 0.74, "charge": -0.88, "hydrogen_bonds_accepted": 0, "angle_from_the_leaving_atom": 96}, {"atoms": "Ge2–O9", "group": "OH", "length_ang": 1.792, "bond_order": 0.74, "charge": -0.87, "hydrogen_bonds_accepted": 0, "angle_from_the_leaving_atom": 95}]}, {"point": "saddle 2", "what": "Between the two ends of its descents, H17 moves from O1 to O7 and H21 moves from O7 to O9.", "unstable_mode_per_cm": "388i", "that_mode_mostly_changes": ["O7–H21", "O9–H21"], "free_energy_at_25_C_kJ_per_mol": {"ωB97M-V": 59.3, "PBE0-D3(BJ)": 52.9, "r²SCAN-D4": 37.4, "LC-ωPBE-D3(BJ)": 61.1, "ωB97M-V in C-PCM": 61.5}, "energy_without_thermal_terms_by_ωB97M-V_kJ_per_mol": -4.2, "note": "By ωB97M-V, with the thermal terms, it lies under a neighbouring minimum, and so is no barrier from that side.", "centre": "Ge2", "centre's_charge": 1.72, "centre's_neighbours": [{"atoms": "Ge2–O5", "group": "O(Si), which leaves", "length_ang": 1.882, "bond_order": 0.56, "charge": -1.02, "hydrogen_bonds_accepted": 0}, {"atoms": "Ge2–O1", "group": "OH", "length_ang": 1.902, "bond_order": 0.55, "charge": -0.86, "hydrogen_bonds_accepted": 1, "angle_from_the_leaving_atom": 180}, {"atoms": "Ge2–O3", "group": "OH", "length_ang": 1.812, "bond_order": 0.7, "charge": -0.88, "hydrogen_bonds_accepted": 0, "angle_from_the_leaving_atom": 90}, {"atoms": "Ge2–O4", "group": "OH", "length_ang": 1.844, "bond_order": 0.62, "charge": -0.83, "hydrogen_bonds_accepted": 1, "angle_from_the_leaving_atom": 90}, {"atoms": "Ge2–O8", "group": "OH", "length_ang": 1.812, "bond_order": 0.71, "charge": -0.89, "hydrogen_bonds_accepted": 0, "angle_from_the_leaving_atom": 91}], "other_changing_bonds": [{"atoms": "O1–H17", "length_ang": 1.537, "bond_order": 0.19}, {"atoms": "O7–H17", "length_ang": 1.029, "bond_order": 0.65}, {"atoms": "O7–H21", "length_ang": 1.276, "bond_order": 0.36}, {"atoms": "O9–H21", "length_ang": 1.151, "bond_order": 0.48}]}, {"point": "intermediate 2", "what": "an adduct", "molecules": "GeSiH₇O₅⁻ + H₃O⁺ + H₂O", "free_energy_at_25_C_kJ_per_mol": {"ωB97M-V": 61.4, "PBE0-D3(BJ)": 56.2, "r²SCAN-D4": 41.3, "LC-ωPBE-D3(BJ)": 64.1, "ωB97M-V in C-PCM": 64.1}, "energy_without_thermal_terms_by_ωB97M-V_kJ_per_mol": -5.1, "centre": "Ge2", "centre's_charge": 1.72, "centre's_neighbours": [{"atoms": "Ge2–O5", "group": "O(Si), which leaves", "length_ang": 1.883, "bond_order": 0.56, "charge": -1.02, "hydrogen_bonds_accepted": 0}, {"atoms": "Ge2–O1", "group": "OH", "length_ang": 1.853, "bond_order": 0.61, "charge": -0.81, "hydrogen_bonds_accepted": 1, "angle_from_the_leaving_atom": 89}, {"atoms": "Ge2–O3", "group": "OH", "length_ang": 1.812, "bond_order": 0.72, "charge": -0.89, "hydrogen_bonds_accepted": 0, "angle_from_the_leaving_atom": 91}, {"atoms": "Ge2–O4", "group": "OH", "length_ang": 1.811, "bond_order": 0.7, "charge": -0.88, "hydrogen_bonds_accepted": 0, "angle_from_the_leaving_atom": 90}, {"atoms": "Ge2–O9", "group": "OH", "length_ang": 1.893, "bond_order": 0.57, "charge": -0.87, "hydrogen_bonds_accepted": 1, "angle_from_the_leaving_atom": 179}]}, {"point": "saddle 3", "what": "Between the two ends of its descents, H16 moves from O7 to O9 and H21 moves from O9 to O5.", "unstable_mode_per_cm": "552i", "that_mode_mostly_changes": ["O9–H16", "O7–H16"], "free_energy_at_25_C_kJ_per_mol": {"ωB97M-V": 62.4, "PBE0-D3(BJ)": 57.1, "r²SCAN-D4": 41.6, "LC-ωPBE-D3(BJ)": 64.5, "ωB97M-V in C-PCM": 69.5}, "energy_without_thermal_terms_by_ωB97M-V_kJ_per_mol": -1.2, "centre": "Ge2", "centre's_charge": 1.72, "centre's_neighbours": [{"atoms": "Ge2–O5", "group": "O(Si), which leaves", "length_ang": 1.928, "bond_order": 0.5, "charge": -0.97, "hydrogen_bonds_accepted": 1}, {"atoms": "Ge2–O1", "group": "OH", "length_ang": 1.813, "bond_order": 0.71, "charge": -0.89, "hydrogen_bonds_accepted": 0, "angle_from_the_leaving_atom": 90}, {"atoms": "Ge2–O3", "group": "OH", "length_ang": 1.871, "bond_order": 0.62, "charge": -0.94, "hydrogen_bonds_accepted": 0, "angle_from_the_leaving_atom": 178}, {"atoms": "Ge2–O4", "group": "OH", "length_ang": 1.811, "bond_order": 0.7, "charge": -0.88, "hydrogen_bonds_accepted": 0, "angle_from_the_leaving_atom": 87}, {"atoms": "Ge2–O8", "group": "OH", "length_ang": 1.842, "bond_order": 0.63, "charge": -0.83, "hydrogen_bonds_accepted": 1, "angle_from_the_leaving_atom": 88}], "other_changing_bonds": [{"atoms": "O5–H21", "length_ang": 1.557, "bond_order": 0.17}, {"atoms": "O7–H16", "length_ang": 1.199, "bond_order": 0.43}, {"atoms": "O9–H16", "length_ang": 1.218, "bond_order": 0.41}, {"atoms": "O9–H21", "length_ang": 1.023, "bond_order": 0.67}]}, {"point": "intermediate 3", "what": "an adduct", "molecules": "GeSiH₈O₅ + 2 H₂O", "free_energy_at_25_C_kJ_per_mol": {"ωB97M-V": 44.2, "PBE0-D3(BJ)": 45.5, "r²SCAN-D4": 36.0, "LC-ωPBE-D3(BJ)": 49.9, "ωB97M-V in C-PCM": 41.5}, "energy_without_thermal_terms_by_ωB97M-V_kJ_per_mol": -20.1, "centre": "Ge2", "centre's_charge": 1.74, "centre's_neighbours": [{"atoms": "Ge2–O5", "group": "OH(Si), which leaves", "length_ang": 2.148, "bond_order": 0.3, "charge": -0.85, "hydrogen_bonds_accepted": 0}, {"atoms": "Ge2–O1", "group": "OH", "length_ang": 1.791, "bond_order": 0.75, "charge": -0.87, "hydrogen_bonds_accepted": 0, "angle_from_the_leaving_atom": 86}, {"atoms": "Ge2–O3", "group": "OH", "length_ang": 1.792, "bond_order": 0.73, "charge": -0.86, "hydrogen_bonds_accepted": 0, "angle_from_the_leaving_atom": 80}, {"atoms": "Ge2–O4", "group": "OH", "length_ang": 1.829, "bond_order": 0.68, "charge": -0.91, "hydrogen_bonds_accepted": 0, "angle_from_the_leaving_atom": 175}, {"atoms": "Ge2–O7", "group": "OH", "length_ang": 1.809, "bond_order": 0.69, "charge": -0.84, "hydrogen_bonds_accepted": 1, "angle_from_the_leaving_atom": 83}]}, {"point": "saddle 4", "what": "Between the two ends of its descents, Ge2–O5 breaks.", "unstable_mode_per_cm": "63i", "that_mode_mostly_changes": ["Ge2–O5"], "free_energy_at_25_C_kJ_per_mol": {"ωB97M-V": 43.9, "PBE0-D3(BJ)": 45.5, "r²SCAN-D4": 38.0, "LC-ωPBE-D3(BJ)": 50.3, "ωB97M-V in C-PCM": 39.2}, "energy_without_thermal_terms_by_ωB97M-V_kJ_per_mol": -18.1, "note": "By ωB97M-V, with the thermal terms, it lies under a neighbouring minimum, and so is no barrier from that side.", "centre": "Ge2", "centre's_charge": 1.76, "centre's_neighbours": [{"atoms": "Ge2–O5", "group": "OH(Si), which leaves", "length_ang": 2.453, "bond_order": 0.16, "charge": -0.88, "hydrogen_bonds_accepted": 0}, {"atoms": "Ge2–O1", "group": "OH", "length_ang": 1.779, "bond_order": 0.77, "charge": -0.87, "hydrogen_bonds_accepted": 0, "angle_from_the_leaving_atom": 79}, {"atoms": "Ge2–O3", "group": "OH", "length_ang": 1.781, "bond_order": 0.75, "charge": -0.85, "hydrogen_bonds_accepted": 0, "angle_from_the_leaving_atom": 76}, {"atoms": "Ge2–O4", "group": "OH", "length_ang": 1.802, "bond_order": 0.73, "charge": -0.89, "hydrogen_bonds_accepted": 0, "angle_from_the_leaving_atom": 175}, {"atoms": "Ge2–O7", "group": "OH", "length_ang": 1.797, "bond_order": 0.71, "charge": -0.84, "hydrogen_bonds_accepted": 1, "angle_from_the_leaving_atom": 79}]}, {"point": "the products' complex", "molecules": "GeH₄O₄ + SiH₄O + 2 H₂O", "free_energy_at_25_C_kJ_per_mol": {"ωB97M-V": 25.3, "PBE0-D3(BJ)": 18.5, "r²SCAN-D4": 16.2, "LC-ωPBE-D3(BJ)": 27.9, "ωB97M-V in C-PCM": 26.5}, "energy_without_thermal_terms_by_ωB97M-V_kJ_per_mol": -38.2, "centre": "Ge2", "centre's_charge": 1.79, "centre's_neighbours": [{"atoms": "Ge2–O5", "group": "OH(Si), which leaves", "length_ang": 3.615, "bond_order": 0, "charge": -0.9, "hydrogen_bonds_accepted": 1}, {"atoms": "Ge2–O1", "group": "OH", "length_ang": 1.771, "bond_order": 0.79, "charge": -0.87, "hydrogen_bonds_accepted": 0}, {"atoms": "Ge2–O3", "group": "OH", "length_ang": 1.767, "bond_order": 0.8, "charge": -0.88, "hydrogen_bonds_accepted": 0}, {"atoms": "Ge2–O4", "group": "OH", "length_ang": 1.767, "bond_order": 0.79, "charge": -0.89, "hydrogen_bonds_accepted": 0}, {"atoms": "Ge2–O8", "group": "OH", "length_ang": 1.794, "bond_order": 0.72, "charge": -0.85, "hydrogen_bonds_accepted": 1}]}], "barrier": {"at_25_C_kJ_per_mol": {"ωB97M-V": 62.4, "PBE0-D3(BJ)": 57.1, "r²SCAN-D4": 41.6, "LC-ωPBE-D3(BJ)": 64.5, "ωB97M-V in C-PCM": 69.5}, "range_over_the_methods_kJ_per_mol": 27.9, "that_range_as_percent_of_ωB97M-V's_barrier": 45, "by_ωB97M-V_it_runs": "from the separate reactants to saddle 3", "its_parts_by_ωB97M-V_kJ_per_mol": {"energy_in_a_vacuum": 3.9, "the_continuum": -5.0, "zero_point_energy": 7.4, "thermal_enthalpy": -9.4, "minus_T_times_entropy": 65.6}, "the_same_rise_by_the_structures'_B3LYP-D4_kJ_per_mol": 59.8}, "rates": [{"celsius": 25, "barrier_by_ωB97M-V_kJ_per_mol": 62.4, "log10_of_the_rate_per_second_in_pure_water": {"ωB97M-V": 1.9, "PBE0-D3(BJ)": 2.8, "r²SCAN-D4": 5.5, "LC-ωPBE-D3(BJ)": 1.5, "ωB97M-V in C-PCM": 0.6}}, {"celsius": 80, "barrier_by_ωB97M-V_kJ_per_mol": 74.2, "log10_of_the_rate_per_second_in_pure_water": {"ωB97M-V": 1.9, "PBE0-D3(BJ)": 2.7, "r²SCAN-D4": 5.0, "LC-ωPBE-D3(BJ)": 1.6, "ωB97M-V in C-PCM": 0.8}}, {"celsius": 160, "barrier_by_ωB97M-V_kJ_per_mol": 91.4, "log10_of_the_rate_per_second_in_pure_water": {"ωB97M-V": 1.9, "PBE0-D3(BJ)": 2.6, "r²SCAN-D4": 4.4, "LC-ωPBE-D3(BJ)": 1.7, "ωB97M-V in C-PCM": 1.1}}], "net_reaction": {"about": "That bond's reaction with the neutral reagent, between separate molecules in the continuum with no explicit water, each at 1 mol/L but for water, which is pure. Against eight measured equilibria, ωB97M-V's net reactions are 28 kJ/mol (109%) too favourable for the four in which HF replaces a borate's OH, and 6 (47%) off on average for the rest.", "smiles": "O + [OH][Ge]([OH])([OH])[O][SiH3] >> O[SiH3] + [OH][Ge]([OH])([OH])[OH]", "free_energy_at_25_C_kJ_per_mol": {"ωB97M-V": 0.3, "PBE0-D3(BJ)": 0.3, "r²SCAN-D4": -0.8, "LC-ωPBE-D3(BJ)": 1.9, "CCSD(T)": 1.5, "ωB97M-V in C-PCM": 1.9}, "energy_without_thermal_terms_by_ωB97M-V_kJ_per_mol": 11.6}, "other_saddles_or_held_points": {"about": "These are the structures' own B3LYP-D4 energies, with no thermal terms, above the reactants' complex. None is on the paths above.", "list": [{"between": ["the reactants' complex", "intermediate 2"], "is_a_saddle": true, "energy_kJ_per_mol": 58.0, "changing_bonds_ang": ["Ge–O 1.92", "O–H 1.16", "O–H 1.27", "O–H 1.03", "O–H 1.53"]}, {"between": ["the products' complex", "intermediate 2"], "is_a_saddle": true, "energy_kJ_per_mol": 62.0, "changing_bonds_ang": ["Ge–O 1.96", "O–H 1.57", "O–H 1.20", "O–H 1.21", "O–H 1.02"]}, {"between": ["intermediate 3", "intermediate 1"], "is_a_saddle": true, "energy_kJ_per_mol": 68.6, "changing_bonds_ang": ["O–H 1.18", "O–H 1.62", "O–H 1.25"]}]}, "starts_in_the_search": 10899, "series": ["Ge–OSiH₃, with OH or F on the centre, in which what changes is the number of F groups on the centre", "Ge(OH)₃–OSiH₃ with each etchant"], "structures_ang": {"the separate cluster": ["O 1.865 -1.162 -1.121", "Ge 0.266 -0.451 -0.840", "O -0.191 0.815 -1.991", "O -1.086 -1.580 -1.021", "O 0.420 0.152 0.808", "Si -0.483 0.978 1.921", "H 1.944 -1.561 -2.004", "H 0.478 1.516 -2.065", "H -0.996 -2.368 -0.460", "H -0.630 2.396 1.510", "H 0.240 0.899 3.210", "H -1.827 0.366 2.054"], "the reactants' complex": ["O 1.343 0.634 0.992", "Ge -0.099 -0.416 0.841", "O 0.355 -1.732 -0.239", "O -1.541 0.491 0.378", "O -0.437 -1.144 2.410", "Si -1.674 -1.155 3.508", "O 0.864 -0.493 -2.617", "O -1.439 0.969 -2.274", "O 2.710 1.057 -1.393", "H 1.166 1.444 1.499", "H 0.550 -1.395 -1.152", "H -1.534 0.724 -0.593", "H -1.230 -1.987 4.649", "H -2.899 -1.737 2.907", "H -1.967 0.222 3.974", "H 1.168 -0.924 -3.429", "H 1.609 0.087 -2.305", "H -1.257 1.893 -2.501", "H -0.616 0.478 -2.511", "H 2.269 0.990 -0.515", "H 2.658 1.996 -1.630"], "saddle 1": ["O -0.001 -1.182 -0.951", "Ge -0.572 0.495 -0.905", "O -0.317 1.242 0.699", "O -0.204 1.567 -2.268", "O -2.328 0.311 -1.088", "Si -3.434 -0.906 -0.968", "O 0.690 -0.363 2.704", "O 3.130 -0.272 1.471", "O 2.114 0.785 -0.826", "H 0.968 -1.215 -0.887", "H -1.100 1.745 0.980", "H 0.729 1.838 -2.233", "H -3.284 -1.631 0.319", "H -4.778 -0.288 -1.037", "H -3.275 -1.871 -2.084", "H 0.243 0.176 2.010", "H 0.277 -1.238 2.647", "H 2.296 -0.345 1.999", "H 3.697 0.334 1.972", "H 2.617 0.387 -1.553", "H 2.533 0.431 0.001"], "intermediate 1": ["O -0.737 1.280 -0.629", "Ge -0.483 -0.502 -0.762", "O -1.937 -0.540 0.768", "O -1.718 -1.494 -1.600", "O 0.693 -0.424 -2.166", "Si 2.295 -0.718 -2.332", "O -1.070 0.431 3.037", "O 0.254 2.381 1.703", "O 0.684 -1.258 0.368", "H -0.254 1.715 -1.351", "H -2.290 -1.430 0.930", "H -1.378 -1.745 -2.474", "H 2.622 -2.152 -2.111", "H 2.682 -0.359 -3.720", "H 3.109 0.095 -1.390", "H -1.650 -0.177 1.670", "H -1.755 0.824 3.599", "H -0.547 1.196 2.678", "H -0.046 2.026 0.832", "H 0.311 -1.419 1.249", "H 1.216 2.269 1.702"], "saddle 2": ["O -1.399 -0.019 -1.496", "Ge -0.454 -0.938 -0.125", "O 1.075 -0.721 -1.072", "O -0.927 0.371 1.085", "O 0.493 -1.846 1.224", "Si 2.081 -2.005 1.553", "O -0.636 2.384 -1.933", "O -1.586 -2.340 -0.312", "O -0.330 2.771 0.436", "H -2.357 -0.057 -1.357", "H 0.894 -0.268 -1.910", "H -0.584 0.125 1.960", "H 2.796 -2.838 0.549", "H 2.218 -2.676 2.875", "H 2.782 -0.693 1.636", "H -1.362 2.915 -2.299", "H -0.984 1.421 -1.841", "H -1.331 -3.031 0.320", "H -0.542 1.819 0.770", "H 0.603 2.947 0.642", "H -0.451 2.680 -0.706"], "intermediate 2": ["O -1.148 0.905 -0.216", "Ge -0.165 -0.041 1.037", "O -0.829 -0.112 2.721", "O 1.370 -0.842 0.505", "O 0.783 1.533 1.446", "Si 2.304 2.033 1.139", "O -1.154 0.013 -2.558", "O -0.934 -2.359 -1.895", "O -1.116 -1.617 0.597", "H -0.880 1.839 -0.184", "H -0.486 0.645 3.222", "H 1.195 -1.752 0.219", "H 2.426 3.449 1.581", "H 3.328 1.241 1.875", "H 2.642 1.979 -0.310", "H -0.358 0.314 -3.030", "H -1.059 -1.041 -2.376", "H -1.033 -2.167 -0.905", "H -1.142 0.444 -1.595", "H -2.043 -1.563 0.874", "H -1.698 -2.902 -2.147"], "saddle 3": ["O 0.221 0.370 -2.177", "Ge -0.099 1.218 -0.607", "O -1.099 2.548 -1.463", "O 0.990 2.477 0.106", "O 0.968 -0.102 0.308", "Si 2.119 0.104 1.464", "O -2.127 -1.863 0.278", "O -1.536 0.642 0.391", "O 0.158 -2.500 -0.144", "H 0.793 -0.398 -2.030", "H -1.695 2.167 -2.124", "H 0.707 3.359 -0.182", "H 1.618 0.877 2.629", "H 3.341 0.766 0.941", "H 2.501 -1.253 1.939", "H -1.021 -2.268 0.056", "H -2.420 -2.185 1.147", "H -2.303 1.202 0.189", "H -1.974 -0.856 0.365", "H 0.290 -2.732 -1.078", "H 0.569 -1.574 -0.005"], "intermediate 3": ["O 1.389 -0.510 -1.461", "Ge 1.271 -0.553 0.326", "O 0.914 -2.071 1.209", "O 3.069 -0.586 0.658", "O -0.855 -0.679 0.039", "Si -1.924 -1.744 0.775", "O 0.852 1.012 1.133", "O -0.173 3.007 -0.451", "O -1.836 1.151 -1.466", "H 0.521 -0.537 -1.893", "H 1.724 -2.435 1.602", "H 3.546 0.093 0.157", "H -1.676 -3.128 0.320", "H -3.275 -1.313 0.341", "H -1.817 -1.644 2.245", "H 1.644 1.360 1.576", "H 0.259 2.331 0.127", "H 0.528 3.318 -1.044", "H -1.250 1.918 -1.222", "H -1.653 0.969 -2.401", "H -1.258 0.041 -0.569"], "saddle 4": ["O 1.350 -0.582 -1.359", "Ge 1.442 -0.505 0.415", "O 0.945 -1.924 1.370", "O 3.223 -0.554 0.683", "O -0.986 -0.633 0.092", "Si -1.971 -1.859 0.629", "O 0.932 1.074 1.105", "O 0.037 3.010 -0.640", "O -2.018 1.358 -1.274", "H 0.426 -0.653 -1.650", "H 1.723 -2.400 1.705", "H 3.697 0.091 0.134", "H -1.515 -3.160 0.089", "H -3.345 -1.583 0.137", "H -1.988 -1.908 2.109", "H 1.655 1.443 1.641", "H 0.433 2.345 -0.027", "H 0.695 3.130 -1.342", "H -1.299 2.033 -1.159", "H -2.035 1.158 -2.223", "H -1.402 0.118 -0.435"], "the products' complex": ["O 1.201 -2.579 -2.685", "Ge 0.519 -1.394 -1.559", "O 0.292 -2.337 -0.082", "O -0.962 -0.716 -2.243", "O -0.927 -0.599 1.657", "Si -0.029 0.147 2.837", "O 0.451 2.384 -0.510", "O 1.616 0.001 -1.304", "O -1.839 0.996 -0.294", "H 1.441 -2.187 -3.541", "H -0.155 -1.789 0.611", "H -2.664 1.503 -0.255", "H 1.180 0.789 2.264", "H 0.372 -0.916 3.787", "H -0.835 1.180 3.535", "H -1.094 1.653 -0.349", "H 0.811 2.631 0.355", "H 0.943 1.569 -0.768", "H 2.422 -0.237 -0.817", "H -1.353 -0.014 0.971", "H -1.390 -0.084 -1.611"]}, "run_times": ["search by a learned potential (OrbMol-v2) plus a model of solvation, 3 runs (9 to 21 atoms): 72 to 1,265 s each on 16 vCPUs (AMD EPYC).", "convergence of saddles, with the descents to their ends, by B3LYP-D4 in C-PCM water, in PySCF, 9 runs (21 atoms): 340 to 803 s each on 8 vCPUs (AMD EPYC, Intel Xeon).", "relaxation of the lowest candidates by B3LYP-D4 in C-PCM water, in PySCF, 5 runs (21 atoms): 258 to 421 s each on 8 vCPUs (AMD EPYC, Intel Xeon).", "vibrations by B3LYP-D4 in C-PCM water, in PySCF, 9 runs (21 atoms): 316 to 568 s each on 16 vCPUs (AMD EPYC, Intel Xeon).", "def2-TZVPD single points in PySCF, in four functionals in SMD water, and in ωB97M-V also in C-PCM and a vacuum, 18 runs (3 to 21 atoms): 18 to 682 s each on 4 vCPUs (AMD EPYC, Intel Xeon).", "relaxation of the lowest candidates by B3LYP-D4 in C-PCM water, in PySCF, 5 runs (3 to 12 atoms): 17 to 307 s each on 4 vCPUs (AMD EPYC, Intel Xeon).", "vibrations by B3LYP-D4 in C-PCM water, in PySCF, 5 runs (3 to 12 atoms): 7 to 275 s each on 4 vCPUs (AMD EPYC, Intel Xeon).", "search by a learned potential (OrbMol-v2) plus a model of solvation, 3 runs (3 to 9 atoms): 10 to 198 s each on 4 vCPUs (AMD EPYC, Intel Xeon)."]}